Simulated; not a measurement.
{"formula": "Na3Bi2NpTe6", "space_group": "C2/m", "property": "band gap", "method": {"name": "HSE06, without phonons or spin–orbit coupling", "program": "dft", "known_error": "We have no test on such magnets, and in our tests on four magnetic dioxides of actinides HSE06 missed the measured gap by 0.3 eV on average."}, "notes": ["Whether the gap is direct is judged in the zone of the magnetic cell, which is twice as large as the crystal's primitive cell and folds its bands.", "Spin–orbit coupling, which is left out, may narrow this gap.", "In our tests on 266 insulators with bismuth, it took 0.45 eV off the gap in the median, and up to 1.7.", "HSE06 with spin–orbit coupling isn't set up here for magnets.", "The remaining notes are on the crystal's structure and ground state.", "A partly filled 5f shell has several states in r²SCAN, and a calculation can end in one that is up to 0.1 eV per atom above the lowest, with another gap and another ranking of the magnetic orders.", "The ground state's moments on neptunium are the spins alone, without the orbital moments that spin–orbit coupling brings. The real moments on neptunium, and their order, may be quite different, or they may vanish.", "The ground state's band edges weren't searched for again with spin–orbit coupling, so its gap with that may be too wide. The ground state's two gaps alone don't show whether spin–orbit coupling has inverted the bands.", "r²SCAN+rVV10 can choose the wrong magnetic order, or give one to a crystal that really has none."], "values": {"band_gap_eV": 2.23, "gap_type": "indirect", "least_direct_gap_eV": 2.32, "band_gap_with_spin_orbit_eV": null}, "structure": {"cell": {"a": 7.751, "b": 13.424, "c": 7.922, "beta": 108.99}, "sites": [["Na", "2a", 0, 0, 0], ["Na", "4g", 0, 0.3303, 0], ["Bi", "4h", 0, 0.1665, 0.5], ["Np", "2d", 0, 0.5, 0.5], ["Te", "4i", 0.245, 0, 0.7428], ["Te", "8j", 0.2479, 0.332, 0.7406]], "relaxed_in": "r²SCAN+rVV10", "starting_structure": "a calculated one from the Alexandria database"}, "ground_state": {"method": "r²SCAN+rVV10", "program": "dft", "energy_above_hull_meV_per_atom": 3, "band_gap_eV": 1.52, "band_gap_with_spin_orbit_eV": 0.7, "magnetic_order": "antiferromagnetic"}, "notes_on_the_results": {"notes": ["The remaining notes are on the crystal's structure and ground state.", "The spins lie 7.8 Å or more apart and hardly couple, so they would be paramagnetic at all but the lowest temperatures."]}, "run_times": {"this_property": ["HSE06 single point with band energies, 2 runs (24 atoms, 12 k-points, bands at 9 k-points, spin-polarised): 27 to 48 min each on 32 vCPUs (Intel Xeon).", "PBEsol+U single point, with its SCF unconverged (24 atoms, 4 k-points, spin-polarised): 3.0 min on 4 vCPUs (Intel Xeon).", "PBEsol+U single point, 2 runs (24 atoms, 4 k-points, spin-polarised): 30 s to 12 min each on 4 vCPUs (Intel Xeon).", "PBEsol+U search for the lowest filling of the orbitals (24 atoms, 4 k-points, spin-polarised, light settings): 9.9 min on 4 vCPUs (Intel Xeon).", "Together these used 42 vCPU-hours."]}}